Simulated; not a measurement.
{"formula": "AgCrO2", "space_group": "R-3m", "property": "relaxed structure and formation energy", "method": {"name": "r²SCAN+U (U = 1 eV on Cr)", "program": "dft", "known_error": "On oxides and halides with a U in our tests, it missed measured formation enthalpies by 0.03 eV per atom and volumes by 1% on average. Its competing phases and elements may have used any of our builds. Put on one zero, their energies agreed within 0.13 meV per atom in nine of ten, but about one magnetic run in fifty ended in another state."}, "notes": ["A learned potential took the relaxation's first steps, and DFT finished it. No distortion of lower symmetry was looked for, except any that an order of spins or orbitals brings, so the crystal may be unstable against one.", "The hull is built from a list of measured and predicted phases of these elements, in the same method. Most of those were relaxed by a learned potential and then loosely by DFT, which in a few left the potential's cell as it was.", "The energies of the metals with a U, and of O₂, F₂ and Cl₂, each have a shift that is fitted to measured formation enthalpies.", "The formation energy is relative to fcc Ag, Cr's fitted energy and O₂'s fitted energy.", "Its gap is called direct or indirect in the zone of the magnetic cell, which is twice as large as the crystal's primitive cell and folds its bands.", "In our tests on oxides, the gap in r²SCAN with a U missed measured ones by 0.5 eV on average, and was about as often too wide as too narrow.", "r²SCAN+U can choose the wrong magnetic order, or give one to a crystal that really has none."], "structure": {"cell": {"a": 2.996, "c": 18.547}, "sites": [["Ag", "3a", 0, 0, 0], ["Cr", "3b", 0, 0, 0.5], ["O", "6c", 0, 0, 0.1131]], "relaxed_in": "r²SCAN+U (U = 1 eV on Cr)", "before_relaxation": {"source": "a calculated one from the Materials Project", "space_group": "R3m", "cell": {"a": 3.02, "c": 18.559}, "sites": [["Ag", "3a", 0, 0, 0], ["Cr", "3a", 0, 0, 0.1616], ["O", "3a", 0, 0, 0.4371], ["O", "3a", 0, 0, 0.8826]]}}, "values": {"formation_energy_eV_per_atom": -1.653, "energy_above_hull_meV_per_atom": 0, "band_gap_eV": 2.03, "gap_is_direct": false, "least_direct_gap_eV": 2.51, "density_g_per_cm3": 6.63, "volume_Å3_per_atom": 12.02, "magnetic_order": "antiferromagnetic", "kind_of_order_is_decided_in_this_method": true, "net_moment_μB_per_formula_unit": 0.0, "dimensions_of_bonding": 3, "is_polar": false, "nearest_neighbours_Å": {"Cr–O": 1.99, "Ag–O": 2.1}, "neighbours": {"Ag": "2 O at 2.10 Å (180° apart) and 6 Ag at 3.00 Å", "Cr": "6 O at 1.99 Å [CrO₆ octahedron, angles 83 to 97°]", "O": "3 Cr at 1.99 Å and 1 Ag at 2.10 Å"}, "shortest_distances_of_other_pairs_Å": {"Cr–Cr": 3.0, "Ag–Cr": 3.54}, "lowest_mixture_of_other_formulas": [{"formula": "Cr2O3", "space_group": "R-3c", "share_of_atoms": 0.5, "formation_energy_eV_per_atom": -2.375, "structure_is_from": "the Materials Project"}, {"formula": "Ag2CrO4", "space_group": "Pnma", "share_of_atoms": 0.35, "formation_energy_eV_per_atom": -1.107, "structure_is_from": "the Materials Project"}, {"formula": "Ag", "share_of_atoms": 0.15}], "energy_above_that_mixture_meV_per_atom": -78}, "measured": ["Measured at an unlisted temperature: a = 2.985 Å and c = 18.510 Å (Zeitschrift für Naturforschung B 30, 659, 1975; COD 7209332). The relaxed volume is 0.9% larger. In the measured cell, the relaxed fractional coordinates put every atom within 0.03 Å of its measured place.", "The measured magnetic order is antiferromagnetic, in a slightly modulated 120° pattern, by neutron diffraction, on a powder, at low temperature (quoted by Seki et al., arXiv:0801.3757, 2008).", "The measured Néel temperature is about 21 K, from the magnetic susceptibility, on a polycrystal (Seki et al., arXiv:0801.3757, 2008).", "The measured Weiss temperature is −160 K (quoted by Baenitz et al., arXiv:2109.02582, 2021).", "A real order can be non-collinear, or repeat over a longer distance than any of the few arrangements that are calculated.", "Measured: band gap 1.68 eV.", "Measured: density 6850 kg/m³.", "Measured: density 6850 kg/m³, or 6.85 g/cm³.", "Measured: density 6.63 g/cm³ (delafossite type).", "Measured: smallest direct gap 2.9 eV (powder, diffuse reflectance).", "Measured: volume 11.90 Å³/atom (diffraction)."], "notes_on_the_results": {"notes": ["The crystal's relaxation began in space group R3m with 4 atoms in the primitive cell, and ended within 0.03 Å of the higher symmetry of space group R-3m.", "Through its 6 O, Cr shares edges with 6 Cr. That count leaves out Ag.", "Another structure of this formula, one built by analogy in space group P6_3/mmc, is level with the crystal, and has nearly the same volume.", "The relaxed crystal is itself among the listed phases, one from the Materials Project, and the Materials Project or the COD lists a sample in its space group.", "Occupations of the d shells' natural orbitals, out of 1 for each spin, with U = 1 eV on Cr: Cr, majority 0.98 × 3, 0.31 × 2 and minority 0.24 × 2, 0.09 × 2, 0.08."]}, "run_times": {"relaxation_and_ground_state": ["The learned potential PET-OMat, first guess at the structure, which DFT may not use (4 atoms): 8 s on 4 vCPUs (Intel Xeon).", "r²SCAN+U single point, 23 runs: from 5 s (4 atoms, 196 k-points, light settings) to 37 s (8 atoms, 400 k-points, spin-polarised) on 4 vCPUs (AMD EPYC), summing to 5.5 min.", "r²SCAN+U single point, 4 runs (16 atoms, spin-polarised): from 9 s (128 k-points, light settings) to 15 s (200 k-points) on 16 vCPUs (AMD EPYC), summing to 49 s.", "r²SCAN+U relaxation, 2 runs (spin-polarised, 7 steps): 12 s (4 atoms, 256 k-points) and 30 s (8 atoms, 200 k-points) on 4 vCPUs (AMD EPYC).", "r²SCAN+U relaxation, 5 runs (spin-polarised): from 7 s (8 atoms, 120 k-points, 2 steps) to 24 s (16 atoms, 60 k-points, 9 steps) on 16 vCPUs (AMD EPYC), summing to 75 s.", "r²SCAN+U single point, 15 runs (spin-polarised): from 5 s (4 atoms, 192 k-points, light settings) to 51 s (8 atoms, 480 k-points) on 16 vCPUs (Intel Xeon), summing to 3.9 min.", "r²SCAN+U relaxation, 3 runs (8 atoms, spin-polarised): from 9 s (120 k-points, 7 steps) to 47 s (128 k-points, 2 steps) on 16 vCPUs (Intel Xeon), summing to 71 s.", "r²SCAN+U single point with band energies, 3 runs (8 atoms, 480 k-points, spin-polarised): from 92 s (bands at 66 k-points) to 2.5 min (bands at 51 k-points) on 4 vCPUs (Intel Xeon), summing to 6.2 min.", "Together these used 2.7 vCPU-hours."]}}